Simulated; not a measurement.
{"formula": "C16H12FNO2S", "space_group": "P-1", "property": "electric field gradients and quadrupole couplings", "method": {"name": "r²SCAN+rVV10", "program": "dft", "known_error": "In our tests on 74 crystals, 83 quadrupole couplings of various elements lay typically 10% from the measured ones, and within 25% four times in five, though small ones can be far off."}, "notes": ["The gradients are for atoms at rest. Vzz is the tensor's principal value of largest size. A coupling is the size of eQVzz/h, for the isotope's tabulated quadrupole moment Q (Stone, IAEA, INDC(NDS)-0833, 2021). A site's number counts its element's sites in the structure's order.", "Our tests had no ²H, and no ¹⁴N in a molecule. Where water or a CH₃, NH₃ or NH₄ group turns, a measured coupling is an average, and can be far smaller.", "The remaining notes are on the crystal's structure and ground state.", "In a crystal of molecules, the gap in r²SCAN+rVV10 was typically 35 to 45% narrower than by G₀W₀ in our tests."], "caution": "Some of these results are doubtful; see the notes after them.", "values": {"sites": {"C1": {"Vzz_1e21_V_per_m2": 1.85, "asymmetry": 0.84}, "C2": {"Vzz_1e21_V_per_m2": 2.75, "asymmetry": 0.13}, "C3": {"Vzz_1e21_V_per_m2": 2.57, "asymmetry": 0.23}, "C4": {"Vzz_1e21_V_per_m2": -3.49, "asymmetry": 0.01}, "C5": {"Vzz_1e21_V_per_m2": 1.99, "asymmetry": 0.99}, "C6": {"Vzz_1e21_V_per_m2": 2.82, "asymmetry": 0.18}, "C7": {"Vzz_1e21_V_per_m2": 2.78, "asymmetry": 0.18}, "C8": {"Vzz_1e21_V_per_m2": 2.74, "asymmetry": 0.55}, "C9": {"Vzz_1e21_V_per_m2": 2.77, "asymmetry": 0.32}, "C10": {"Vzz_1e21_V_per_m2": 3.1, "asymmetry": 0.12}, "C11": {"Vzz_1e21_V_per_m2": 2.66, "asymmetry": 0.38}, "C12": {"Vzz_1e21_V_per_m2": 2.89, "asymmetry": 0.13}, "C13": {"Vzz_1e21_V_per_m2": 2.78, "asymmetry": 0.15}, "C14": {"Vzz_1e21_V_per_m2": 3.12, "asymmetry": 0.04}, "C15": {"Vzz_1e21_V_per_m2": 3.19, "asymmetry": 0.08}, "C16": {"Vzz_1e21_V_per_m2": 2.66, "asymmetry": 0.25}, "H1": {"Vzz_1e21_V_per_m2": 2.72, "asymmetry": 0.06, "isotope": "2H", "quadrupole_coupling_size_MHz": 0.188, "highest_NQR_line_MHz": 0.144}, "H2": {"Vzz_1e21_V_per_m2": 2.69, "asymmetry": 0.1, "isotope": "2H", "quadrupole_coupling_size_MHz": 0.186, "highest_NQR_line_MHz": 0.144}, "H3": {"Vzz_1e21_V_per_m2": 2.87, "asymmetry": 0.07, "isotope": "2H", "quadrupole_coupling_size_MHz": 0.198, "highest_NQR_line_MHz": 0.152}, "H4": {"Vzz_1e21_V_per_m2": 2.94, "asymmetry": 0.07, "isotope": "2H", "quadrupole_coupling_size_MHz": 0.203, "highest_NQR_line_MHz": 0.156}, "H5": {"Vzz_1e21_V_per_m2": 2.87, "asymmetry": 0.06, "isotope": "2H", "quadrupole_coupling_size_MHz": 0.198, "highest_NQR_line_MHz": 0.151}, "H6": {"Vzz_1e21_V_per_m2": 2.88, "asymmetry": 0.07, "isotope": "2H", "quadrupole_coupling_size_MHz": 0.199, "highest_NQR_line_MHz": 0.153}, "H7": {"Vzz_1e21_V_per_m2": 2.76, "asymmetry": 0.09, "isotope": "2H", "quadrupole_coupling_size_MHz": 0.191, "highest_NQR_line_MHz": 0.148}, "H8": {"Vzz_1e21_V_per_m2": 2.86, "asymmetry": 0.05, "isotope": "2H", "quadrupole_coupling_size_MHz": 0.197, "highest_NQR_line_MHz": 0.15}, "H9": {"Vzz_1e21_V_per_m2": 2.86, "asymmetry": 0.07, "isotope": "2H", "quadrupole_coupling_size_MHz": 0.198, "highest_NQR_line_MHz": 0.152}, "H10": {"Vzz_1e21_V_per_m2": 2.92, "asymmetry": 0.06, "isotope": "2H", "quadrupole_coupling_size_MHz": 0.202, "highest_NQR_line_MHz": 0.154}, "H11": {"Vzz_1e21_V_per_m2": 2.88, "asymmetry": 0.06, "isotope": "2H", "quadrupole_coupling_size_MHz": 0.199, "highest_NQR_line_MHz": 0.152}, "H12": {"Vzz_1e21_V_per_m2": 2.84, "asymmetry": 0.03, "isotope": "2H", "quadrupole_coupling_size_MHz": 0.196, "highest_NQR_line_MHz": 0.149}, "O1": {"Vzz_1e21_V_per_m2": 11.0, "asymmetry": 0.24, "isotope": "17O", "quadrupole_coupling_size_MHz": 6.83, "highest_NQR_line_MHz": 2.03}, "O2": {"Vzz_1e21_V_per_m2": 11.3, "asymmetry": 0.22, "isotope": "17O", "quadrupole_coupling_size_MHz": 6.98, "highest_NQR_line_MHz": 2.07}, "N": {"Vzz_1e21_V_per_m2": -8.11, "asymmetry": 0.1, "Vzz_axis": "towards a neighbouring C", "isotope": "14N", "quadrupole_coupling_size_MHz": 4.01, "highest_NQR_line_MHz": 3.11}, "S": {"Vzz_1e21_V_per_m2": 11.5, "asymmetry": 0.03, "isotope": "33S", "quadrupole_coupling_size_MHz": 19.3, "highest_NQR_line_MHz": 9.64}, "F": {"Vzz_1e21_V_per_m2": 22.9, "asymmetry": 0.07}}}, "structure": {"cell": {"a": 6.202, "b": 7.443, "c": 14.85, "alpha": 95.99, "beta": 100.02, "gamma": 105.55}, "sites": [["C", "2i", 0.0056, 0.3412, 0.186], ["C", "2i", 0.0188, 0.7701, 0.5724], ["C", "2i", 0.0134, 0.2087, 0.1023], ["C", "2i", 0.0823, 0.0432, 0.1145], ["C", "2i", 0.0736, 0.307, 0.2824], ["C", "2i", 0.0873, 0.7466, 0.6632], ["C", "2i", 0.1605, 0.2737, 0.631], ["C", "2i", 0.2128, 0.7847, 0.8748], ["C", "2i", 0.2119, 0.2583, 0.4672], ["C", "2i", 0.2333, 0.2588, 0.7231], ["C", "2i", 0.2848, 0.2375, 0.5645], ["C", "2i", 0.3042, 0.3356, 0.321], ["C", "2i", 0.372, 0.3111, 0.4117], ["C", "2i", 0.4326, 0.2089, 0.751], ["C", "2i", 0.444, 0.8301, 0.3145], ["C", "2i", 0.4825, 0.184, 0.5934], ["H", "2i", 0.0541, 0.4874, 0.1746], ["H", "2i", 0.0616, 0.2741, 0.044], ["H", "2i", 0.0092, 0.3191, 0.6111], ["H", "2i", 0.1475, 0.8167, 0.5323], ["H", "2i", 0.1355, 0.2872, 0.7739], ["H", "2i", 0.2679, 0.7715, 0.6919], ["H", "2i", 0.3136, 0.9052, 0.8502], ["H", "2i", 0.2912, 0.8729, 0.2936], ["H", "2i", 0.4321, 0.3828, 0.2805], ["H", "2i", 0.4214, 0.8491, 0.4571], ["H", "2i", 0.447, 0.6594, 0.5592], ["H", "2i", 0.4934, 0.2025, 0.8232], ["O", "2i", 0.2394, 0.5269, 0.9786], ["O", "2i", 0.4366, 0.1777, 0.9878], ["N", "2i", 0.1443, 0.9118, 0.1239], ["S", "2i", 0.3804, 0.6846, 0.9491], ["F", "2i", 0.4948, 0.6004, 0.8739]], "relaxed_in": "r²SCAN+rVV10", "starting_structure": "a measured one from the Crystallography Open Database"}, "ground_state": {"method": "r²SCAN+rVV10", "program": "dft", "energy_above_hull_meV_per_atom": 281, "magnetic_order": "none"}, "notes_on_the_results": {"notes": ["By Löwdin's projections, N's p orbital along the axis of Vzz holds 1.49 electrons, and the two across it 1.11 each on average. These counts move charge from anions to cations, so they compare only between sites with like neighbours, and to about 0.03 electron. In our tests such counts followed large changes of a gradient, but not always those of about 10%.", "Where the asymmetry is near 1, Vzz's sign and axis say little.", "The remaining notes are on the crystal's structure and ground state.", "Its volume ends 8% smaller than in the measured structure from which it began. The calculation leaves out thermal and zero-point expansion."]}, "run_times": {"this_property": ["r²SCAN+rVV10 single point with electric field gradients (66 atoms, 72 k-points): 21 s on 16 vCPUs (AMD EPYC).", "r²SCAN+rVV10 single point (66 atoms, 72 k-points): 73 s on 16 vCPUs (Intel Xeon).", "Together these used 25 vCPU-minutes."]}}